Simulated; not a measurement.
{"material": "YAs on 6H-SiC(000-1)", "family": "contacts to silicon carbide", "design": {"semiconductor": "6H-SiC", "face": "(000-1)", "contact": "YAs"}, "name": "YAs on 6H-SiC(000-1)", "semiconductor": "6H-SiC", "semiconductor_face": "(000-1)", "contact": "YAs", "contact_structure": "rock salt", "contact_space_group": "Fm-3m", "spin": "none, so any magnetic order is left out", "terminating_element": null, "segregated_element": null, "method": "Periodic cells of alternating semiconductor and contact, each with two interfaces and its own orientation of the contact, which takes the strain. The learned potential PET-MAD chose each cell's endings and arrangement. Our DFT code then relaxed all but the semiconductor's middle in r²SCAN (PAW, 480 eV). A barrier joins r²SCAN's Fermi level to the bulk's HSE06 band edges through the electrostatic potential in that middle, with spin–orbit coupling in the valence edge. It is the named face's, and the interface energy is the mean of that face's and the opposite one's. The interface energy is against the bulk semiconductor and the strained contact, whose strain energy is the learned potential's, at the chemical potentials given, which are in the middle of any range that is left free, and against the pure element for any added atoms. That with no reservoir has each cell at the potentials that favour it least, of those that the two crystals allow. A relaxation has settled once its forces are under 0.12 eV/Å and the next step promises under 0.03 eV, or once they are under 0.35 eV/Å and two steps have gained under 0.03 eV.", "check_against_measurements": {"summary": "This method failed its comparison with measurements on such contacts. Against 8 published barriers of cleanly laid or reacted contacts on bare 6H-SiC, it was 0.39 eV off (root mean square), and 0.18 eV too high on average. Seven more, on oxygen-covered 3C-SiC, were 0.71 eV too low. Over all 15, the difference between two contacts was 0.51 eV off, which is worse than the 0.41 eV of predicting none, and had the right sign in only 12 of 23 pairs that differ by 0.2 eV or more. Most compounds, and interface energies, are unchecked. The calculated gaps are 0.11 to 0.14 eV under the measured ones in Hara's thesis (Kyoto University). So these values are this method's, and aren't known to be a real contact's.", "properties": {}}, "notes": ["with one cell, the barrier is that of the arrangement found, and another search could give a different one", "on this polar face the barrier is rough, as the potential's slope in the semiconductor's middle is followed in a straight line to the face", "arsenic's chemical potential is against its layers as r²SCAN relaxed them, which lie much further apart than in grey arsenic", "every interface is clean and at 0 K; the search lets the outer 3 to 4 Å of each crystal mix, which for a reactive metal can take up most or all of the contact, as that may be only 11 Å thick", "the search is short and can miss the lowest arrangement, and the barriers have no image lowering or band bending", "the k-mesh is shifted to leave out the zone's centre, so states at a band's very edge aren't sampled; a negative barrier means that the Fermi level lies in the band, and its size is rough", "VASP supplied the band edges' small steps from the k-mesh to the true extrema, and the spin–orbit shift", "the search could add or remove outer atoms, so the element that meets the contact needn't be the one that usually ends this face"], "caution": "Some of these results are doubtful; see the notes after them.", "electron_barrier_eV": 2.72, "hole_barrier_eV": 0.19, "hse06_band_gap_eV": 2.91, "interface_energy_J_per_m2": 2.5, "interface_energy_with_no_reservoir_J_per_m2": 3.62, "values_are": "means over the cells", "cells_without_a_result": 0, "barrier_standard_error_eV": 0.27, "barrier_standard_error_is": "from the 0.27 eV by which such a contact's cells usually scatter", "chemical_potentials_against_the_elements_eV": {"Si": -0.36, "C": -0.36, "Y": -1.83, "As": -1.83}, "cells": [{"contact_face": "(111)", "contact_strains_percent": [-1.2, -1.2], "area_angstrom2": 57.4, "formula": "C58As16Si56Y20", "electron_barrier_eV": 2.72, "hole_barrier_eV": 0.19, "interface_energy_J_per_m2": 2.5, "rough_electron_barrier_at_the_opposite_face_eV": 0.98, "depth_of_the_deepest_atom_whose_bonding_differs_from_the_bulks_angstrom": 5.1, "k_mesh": [4, 4, 1], "largest_force_eV_per_angstrom": 0.228, "relaxation_settled": true, "thickest_mixed_layer_angstrom": 0.0, "contact_atoms": 36, "contact_atoms_over_3.6_angstrom_from_the_semiconductors": 27, "structure_from_the_learned_potential": {"lattice_angstrom": [[6.153, 5.329, 0.0], [-7.692, 2.664, 0.0], [2.674, -0.263, 36.858]], "species": ["As", "As", "As", "As", "Y", "Y", "Y", "Y", "C", "C", "Si", "Si", "C", "Si", "C", "C", "C", "Si", "C", "Si", "C", "Si", "Si", "C", "Si", "Si", "Si", "Si", "Si", "Si", "Si", "C", "C", "C", "C", "C", "C", "C", "Si", "Si", "Si", "Si", "Si", "Si", "Si", "C", "C", "C", "C", "C", "C", "C", "Si", "Si", "Si", "Si", "Si", "Si", "Si", "C", "C", "C", "C", "C", "C", "C", "Si", "Si", "Si", "Si", "Si", "Si", "Si", "C", "C", "C", "C", "C", "C", "C", "Si", "Si", "Si", "Si", "Si", "Si", "Si", "C", "C", "C", "C", "C", "C", "C", "Si", "Si", "Si", "Si", "Si", "Si", "Si", "C", "C", "C", "C", "C", "C", "C", "Si", "Si", "Si", "Si", "Si", "Si", "Si", "C", "C", "C", "C", "C", "C", "C", "Y", "Y", "Y", "Y", "As", "As", "As", "As", "Y", "Y", "Y", "Y", "As", "As", "As", "As", "Y", "Y", "Y", "Y", "As", "As", "As", "As", "Y", "Y", "Y", "Y"], "cartesian_positions_angstrom": [[1.214, 5.998, -12.833], [-5.826, 4.611, -12.628], [-2.0, 3.472, -12.594], [-2.538, 7.439, -12.486], [0.4, 3.815, -11.106], [-2.742, 1.192, -10.926], [-3.791, 5.468, -10.907], [-6.1, 2.199, -10.822], [2.319, 4.491, -9.852], [1.379, 5.615, -9.71], [-3.5, 3.322, -8.632], [2.734, 3.592, -8.22], [-3.385, 5.206, -8.558], [1.235, 6.034, -7.907], [-1.78, 2.414, -8.733], [1.293, 2.572, -7.356], [-4.808, 2.545, -7.404], [-0.536, 3.242, -7.485], [-0.353, 5.155, -7.208], [-6.392, 3.429, -8.025], [-0.259, -0.12, -7.281], [-2.106, 5.924, -7.413], [-1.783, 0.813, -7.811], [2.866, 5.246, -7.232], [-4.631, 2.658, -5.463], [-3.02, 5.376, -5.325], [-1.482, 2.677, -5.339], [-0.042, 5.309, -5.309], [-0.034, -0.004, -5.346], [1.529, 2.641, -5.407], [3.029, 5.303, -5.35], [-6.16, 3.543, -4.772], [3.071, 3.53, -4.75], [-3.076, 3.552, -4.804], [-1.511, 6.248, -4.645], [-1.568, 0.881, -4.733], [0.041, 3.553, -4.671], [1.515, 6.224, -4.75], [-6.153, 3.553, -2.831], [3.077, 3.553, -2.831], [-3.077, 3.553, -2.831], [-1.538, 6.217, -2.831], [-1.538, 0.888, -2.831], [0.0, 3.553, -2.831], [1.538, 6.217, -2.831], [0.0, 1.776, -2.204], [1.538, 4.441, -2.204], [-4.615, 4.441, -2.204], [4.615, 4.441, -2.204], [-3.077, 1.776, -2.204], [-1.538, 4.441, -2.204], [0.0, 7.105, -2.204], [0.0, 1.776, -0.317], [1.538, 4.441, -0.317], [-4.615, 4.441, -0.317], [4.615, 4.441, -0.317], [-3.077, 1.776, -0.317], [-1.538, 4.441, -0.317], [0.0, 7.105, -0.317], [-4.615, 2.664, 0.307], [-3.077, 5.329, 0.307], [-1.538, 2.664, 0.307], [0.0, 5.329, 0.307], [0.0, 0.0, 0.307], [1.538, 2.664, 0.307], [3.077, 5.329, 0.307], [-4.615, 2.664, 2.2], [-3.077, 5.329, 2.2], [-1.538, 2.664, 2.2], [0.0, 5.329, 2.2], [0.0, 0.0, 2.2], [1.538, 2.664, 2.2], [3.077, 5.329, 2.2], [0.0, 1.776, 2.831], [1.538, 4.441, 2.831], [-4.615, 4.441, 2.831], [4.615, 4.441, 2.831], [-3.077, 1.776, 2.831], [-1.538, 4.441, 2.831], [0.0, 7.105, 2.831], [0.0, 1.772, 4.724], [1.541, 4.439, 4.726], [-4.617, 4.441, 4.726], [4.614, 4.436, 4.726], [-3.078, 1.775, 4.725], [-1.537, 4.44, 4.724], [0.0, 7.103, 4.733], [-6.153, 3.555, 5.351], [3.077, 3.55, 5.354], [-3.076, 3.554, 5.342], [-1.543, 6.212, 5.351], [-1.542, 0.884, 5.341], [0.003, 3.548, 5.341], [1.542, 6.212, 5.351], [0.009, 3.554, 7.236], [-1.539, 0.874, 7.236], [-3.086, 3.555, 7.236], [3.077, 3.549, 7.258], [-1.549, 6.212, 7.256], [-6.15, 3.558, 7.256], [1.544, 6.206, 7.256], [-1.539, 2.66, 7.824], [-0.005, 5.32, 7.835], [-0.002, 0.002, 7.835], [-4.609, 2.66, 7.836], [1.541, 2.679, 7.882], [3.091, 5.314, 7.882], [-3.094, 5.319, 7.882], [-1.538, 2.66, 9.704], [-0.041, 5.332, 9.749], [0.027, 0.028, 9.749], [-4.601, 2.622, 9.75], [1.507, 2.689, 9.816], [-3.084, 5.284, 9.818], [3.114, 5.339, 9.817], [1.529, 6.2, 10.314], [-6.137, 3.549, 10.315], [-1.546, 6.227, 10.316], [-1.497, 0.899, 10.433], [-3.084, 3.505, 10.433], [-0.034, 3.577, 10.434], [3.077, 3.549, 10.565], [-2.506, 6.896, 12.319], [-5.096, 4.059, 12.326], [1.434, 5.055, 12.328], [-1.54, 2.673, 12.403], [-0.004, 7.11, 13.944], [-2.974, 4.532, 14.094], [3.715, 5.828, 14.093], [0.787, 2.982, 14.098], [3.076, 3.56, 15.771], [-0.723, 4.906, 15.749], [-0.016, 0.842, 15.744], [-3.885, 2.262, 15.744], [-2.309, 6.653, 17.452], [1.546, 5.348, 17.451], [-5.406, 4.006, 17.441], [-1.542, 2.67, 17.424], [0.768, 3.112, 19.13], [-3.088, 4.439, 19.133], [3.842, 5.786, 19.14], [-0.002, 7.117, 19.135], [3.073, 3.557, 20.842], [-0.768, 4.888, 20.816], [-0.001, 0.89, 20.834], [-3.87, 2.241, 20.834], [-1.542, 2.68, 22.504], [-5.424, 4.012, 22.54], [1.512, 5.351, 22.532], [-2.277, 6.636, 22.494]]}, "structure_relaxed_in_r2scan": {"lattice_angstrom": [[6.153, 5.329, 0.0], [-7.692, 2.664, 0.0], [2.702, -0.302, 36.875]], "species": ["As", "As", "As", "As", "Y", "Y", "Y", "Y", "C", "C", "Si", "Si", "C", "Si", "C", "C", "C", "Si", "C", "Si", "C", "Si", "Si", "C", "Si", "Si", "Si", "Si", "Si", "Si", "Si", "C", "C", "C", "C", "C", "C", "C", "Si", "Si", "Si", "Si", "Si", "Si", "Si", "C", "C", "C", "C", "C", "C", "C", "Si", "Si", "Si", "Si", "Si", "Si", "Si", "C", "C", "C", "C", "C", "C", "C", "Si", "Si", "Si", "Si", "Si", "Si", "Si", "C", "C", "C", "C", "C", "C", "C", "Si", "Si", "Si", "Si", "Si", "Si", "Si", "C", "C", "C", "C", "C", "C", "C", "Si", "Si", "Si", "Si", "Si", "Si", "Si", "C", "C", "C", "C", "C", "C", "C", "Si", "Si", "Si", "Si", "Si", "Si", "Si", "C", "C", "C", "C", "C", "C", "C", "Y", "Y", "Y", "Y", "As", "As", "As", "As", "Y", "Y", "Y", "Y", "As", "As", "As", "As", "Y", "Y", "Y", "Y", "As", "As", "As", "As", "Y", "Y", "Y", "Y"], "cartesian_positions_angstrom": [[1.2, 6.05, -12.854], [-5.853, 4.651, -12.619], [-2.031, 3.504, -12.566], [-2.545, 7.468, -12.449], [0.391, 3.904, -11.132], [-2.751, 1.213, -11.002], [-3.823, 5.494, -10.911], [-6.152, 2.271, -10.883], [2.301, 4.515, -9.866], [1.392, 5.651, -9.689], [-3.499, 3.282, -8.587], [2.714, 3.568, -8.211], [-3.414, 5.159, -8.558], [1.23, 6.028, -7.878], [-1.803, 2.376, -8.689], [1.288, 2.559, -7.365], [-4.794, 2.524, -7.367], [-0.528, 3.216, -7.467], [-0.36, 5.13, -7.223], [-6.358, 3.411, -8.06], [-0.254, -0.143, -7.315], [-2.111, 5.899, -7.422], [-1.788, 0.768, -7.818], [2.862, 5.218, -7.228], [-4.626, 2.65, -5.448], [-3.027, 5.373, -5.319], [-1.479, 2.68, -5.329], [-0.044, 5.302, -5.308], [-0.034, -0.012, -5.361], [1.527, 2.637, -5.405], [3.027, 5.292, -5.348], [-6.164, 3.538, -4.776], [3.066, 3.527, -4.749], [-3.075, 3.551, -4.797], [-1.512, 6.245, -4.653], [-1.567, 0.873, -4.744], [0.041, 3.551, -4.666], [1.514, 6.216, -4.751], [-6.153, 3.553, -2.831], [3.077, 3.553, -2.831], [-3.077, 3.553, -2.831], [-1.538, 6.217, -2.831], [-1.538, 0.888, -2.831], [0.0, 3.553, -2.831], [1.538, 6.217, -2.831], [0.0, 1.776, -2.204], [1.538, 4.441, -2.204], [-4.615, 4.441, -2.204], [4.615, 4.441, -2.204], [-3.077, 1.776, -2.204], [-1.538, 4.441, -2.204], [0.0, 7.105, -2.204], [0.0, 1.776, -0.317], [1.538, 4.441, -0.317], [-4.615, 4.441, -0.317], [4.615, 4.441, -0.317], [-3.077, 1.776, -0.317], [-1.538, 4.441, -0.317], [0.0, 7.105, -0.317], [-4.615, 2.664, 0.307], [-3.077, 5.329, 0.307], [-1.538, 2.664, 0.307], [0.0, 5.329, 0.307], [0.0, 0.0, 0.307], [1.538, 2.664, 0.307], [3.077, 5.329, 0.307], [-4.615, 2.664, 2.2], [-3.077, 5.329, 2.2], [-1.538, 2.664, 2.2], [0.0, 5.329, 2.2], [0.0, 0.0, 2.2], [1.538, 2.664, 2.2], [3.077, 5.329, 2.2], [0.0, 1.776, 2.831], [1.538, 4.441, 2.831], [-4.615, 4.441, 2.831], [4.615, 4.441, 2.831], [-3.077, 1.776, 2.831], [-1.538, 4.441, 2.831], [0.0, 7.105, 2.831], [-0.0, 1.774, 4.725], [1.54, 4.44, 4.726], [-4.616, 4.442, 4.726], [4.613, 4.439, 4.726], [-3.079, 1.776, 4.725], [-1.538, 4.441, 4.725], [-0.0, 7.104, 4.734], [-6.153, 3.557, 5.347], [3.076, 3.552, 5.349], [-3.076, 3.555, 5.34], [-1.544, 6.215, 5.347], [-1.543, 0.887, 5.339], [0.001, 3.549, 5.34], [1.542, 6.213, 5.347], [0.008, 3.555, 7.234], [-1.539, 0.877, 7.233], [-3.086, 3.556, 7.234], [3.075, 3.55, 7.253], [-1.551, 6.214, 7.251], [-6.15, 3.561, 7.251], [1.544, 6.207, 7.251], [-1.539, 2.663, 7.83], [-0.005, 5.323, 7.831], [-0.004, 0.004, 7.831], [-4.61, 2.661, 7.832], [1.54, 2.682, 7.877], [3.09, 5.315, 7.877], [-3.096, 5.321, 7.878], [-1.54, 2.663, 9.703], [-0.042, 5.332, 9.737], [0.025, 0.029, 9.736], [-4.603, 2.626, 9.738], [1.505, 2.685, 9.808], [-3.084, 5.288, 9.809], [3.114, 5.34, 9.808], [1.531, 6.208, 10.301], [-6.147, 3.548, 10.308], [-1.542, 6.223, 10.304], [-1.501, 0.899, 10.441], [-3.087, 3.512, 10.442], [-0.031, 3.577, 10.442], [3.075, 3.55, 10.572], [-2.514, 6.929, 12.274], [-5.045, 4.054, 12.271], [1.418, 5.005, 12.267], [-1.54, 2.667, 12.379], [0.006, 7.112, 13.925], [-2.97, 4.53, 14.096], [3.725, 5.819, 14.097], [0.786, 2.99, 14.104], [3.079, 3.558, 15.756], [-0.708, 4.907, 15.724], [-0.014, 0.831, 15.722], [-3.882, 2.272, 15.72], [-2.306, 6.658, 17.463], [1.549, 5.347, 17.458], [-5.399, 4.002, 17.45], [-1.538, 2.672, 17.438], [0.769, 3.113, 19.117], [-3.085, 4.435, 19.12], [3.845, 5.787, 19.125], [0.002, 7.118, 19.126], [3.074, 3.555, 20.856], [-0.763, 4.89, 20.827], [0.005, 0.888, 20.848], [-3.869, 2.241, 20.846], [-1.546, 2.69, 22.492], [-5.419, 4.012, 22.545], [1.516, 5.341, 22.524], [-2.281, 6.634, 22.478]]}}], "notes_on_the_results": {"notes": ["at hole barriers under 0.48 eV the Fermi level is inside r²SCAN's own valence band, whose holes may hold the barrier up", "the search could add or remove atoms at the chemical potentials given, as if from a reservoir, and the interface energy includes what that gained; had the two crystals been their only source, with pure elements left over, the same cells would give 3.62 J/m², or less if those elements reacted in turn"]}, "run_times": ["structure search with the learned potential PET-MAD (150 atoms): 590 s on 16 vCPUs (AMD EPYC).", "r²SCAN relaxation in our DFT code (150 atoms): 211 s on 16 vCPUs (Intel Xeon).", "r²SCAN single point in our DFT code (150 atoms): 467 s on 16 vCPUs (Intel Xeon)."]}